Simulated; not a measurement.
{"formula": "BaPd(SeO3)2", "space_group": "C2/c", "property": "electronic permittivity and Born charges", "method": {"name": "HSE06 perturbation theory, with the ions held, on the structure from r²SCAN", "program": "dft", "known_error": "In our tests of HSE06 on 19 crystals without moments, the electronic permittivity was typically 2% from the measured one, and at worst 35% too low."}, "notes": ["The indices and the reflectance, at normal incidence, hold well below the gap and above the vibrations, and the polarisability is by Clausius and Mossotti's relation. A single permittivity is a mean over directions, and the single index and the reflectance follow from the mean electronic permittivity. The principal indices are listed lowest first, and the birefringence is their spread.", "Tensors have x along a and y in the plane of a and b, and a Born tensor is that of the atom at its site's listed position, with a row for each direction of the field. An element's sites are numbered in the structure's order.", "The structure's stability wasn't tested in HSE06.", "The remaining notes are on the crystal's structure and ground state.", "In our tests on compounds of Rh, Ir, Pd, Pt or Au with oxygen or a halogen, the gap in r²SCAN was typically 30 to 50% narrower than HSE06's, which may itself be too wide."], "values": {"electronic_permittivity": 3.34, "refractive_index": 1.83, "principal_refractive_indices": [1.663, 1.852, 1.954], "birefringence": 0.291, "reflectance_below_the_gap": 0.086, "electronic_polarisability_Å3_per_formula_unit": 18.1, "electronic_permittivity_tensor": [[2.93, 0, 0.29], [0, 3.82, 0], [0.29, 0, 3.27]], "born_charges_e": [{"site": "Ba", "mean": 2.81, "tensor": [[2.54, 0, 0.02], [0, 2.48, 0], [0.09, 0, 3.4]]}, {"site": "Pd", "mean": 1.57, "tensor": [[0.34, -0.16, 0.41], [-0.56, 2.52, -0.33], [0.1, -0.09, 1.86]]}, {"site": "Se", "mean": 2.78, "tensor": [[2.31, -0.03, 0.64], [0.42, 3.71, 0.12], [1.03, -0.24, 2.32]]}, {"site": "O1", "mean": -1.67, "tensor": [[-0.93, -0.59, -0.01], [-1.02, -2.72, -0.14], [-0.28, -0.5, -1.35]]}, {"site": "O2", "mean": -1.65, "tensor": [[-1.45, 0.6, -0.06], [1.16, -2.25, 0.46], [-0.52, 0.55, -1.25]]}, {"site": "O3", "mean": -1.65, "tensor": [[-1.37, -0.04, -0.79], [-0.16, -1.23, 0.28], [-0.33, 0.32, -2.35]]}]}, "structure": {"cell": {"a": 8.332, "b": 5.212, "c": 15.933, "beta": 91.34}, "sites": [["Ba", "4e", 0, 0.034, 0.25], ["Pd", "4a", 0, 0, 0], ["Se", "8f", 0.1371, 0.4904, 0.0913], ["O", "8f", 0.0424, 0.217, 0.6023], ["O", "8f", 0.032, 0.2948, 0.4191], ["O", "8f", 0.1874, 0.4412, 0.1925]], "relaxed_in": "r²SCAN", "starting_structure": "a calculated one from the Materials Project"}, "ground_state": {"method": "r²SCAN", "program": "dft", "energy_above_hull_meV_per_atom": 0, "magnetic_order": "none"}, "run_times": {"this_property": ["HSE06 single point (20 atoms, 15 k-points): 19 s on 16 vCPUs (AMD EPYC).", "HSE06 DFPT permittivity and Born charges with their ground state (20 atoms, 15 k-points): 12 min on 16 vCPUs (AMD EPYC).", "Together these used 3.2 vCPU-hours."]}}